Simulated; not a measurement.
{"formula": "LuScCCl2", "space_group": "P3m1", "property": "effective masses", "method": {"name": "r²SCAN+rVV10 without spin–orbit coupling or phonons, as the bare bands' conductivity masses, averaged over each edge's carriers at 300 K", "program": "The DFT code and BoltzTraP2 26.3.1", "known_error": "In our tests against HSE06 with spin–orbit coupling, r²SCAN's mean masses were 8% off for the electrons of 12 semiconductors and 13% off for the holes of nine, which were mostly too light."}, "notes": ["A carrier's mass is the harmonic mean over directions.", "The distance to the next band is the least at one k-point, among the states within 0.1 eV of the edge.", "Spin–orbit coupling splits a degenerate valence top, and can make the holes' density-of-states mass lighter."], "caution": "The crystal's structure or ground state is in some doubt; see the notes after the results.", "structure": {"cell": {"a": 3.503, "c": 8.963}, "sites": [["Lu", "1a", 0, 0, 0], ["Sc", "1b", "1/3", "2/3", 0.281], ["C", "1c", "2/3", "1/3", 0.1441], ["Cl", "1a", 0, 0, 0.4633], ["Cl", "1b", "1/3", "2/3", 0.8049]], "relaxed_in": "r²SCAN+rVV10", "starting_structure": "a calculated one from the Open Quantum Materials Database"}, "values": {"electron_mass_mₑ": 0.54, "electron_masses_by_direction_mₑ": {"in the ab plane": 0.39, "along c": 2.6}, "electron_density_of_states_mass_mₑ": 1.7, "effective_density_of_conduction_states_at_300_K_per_cm3": 5.7e+19, "conduction_bottom_at": "M", "distance_to_the_next_conduction_band_eV": 3.21, "hole_mass_mₑ": 2.2, "hole_masses_by_direction_mₑ": {"in the ab plane": 1.5, "along c": 45}, "hole_density_of_states_mass_mₑ": 4.4, "effective_density_of_valence_states_at_300_K_per_cm3": 2.3e+20, "valence_top_at": "Γ", "distance_to_the_next_valence_band_eV": 0.0}, "ground_state": {"method": "r²SCAN+rVV10", "program": "dft", "energy_above_hull_meV_per_atom": 9, "magnetic_order": "none"}, "notes_on_the_results": {"notes": ["Two bands meet at the valence top, to within 5 meV.", "The remaining notes are on the crystal's structure and ground state.", "At its size, the gap in r²SCAN+rVV10 is typically 20 to 40% too narrow, by our tests, and can be under half the real one."]}, "run_times": {"this_property": ["r²SCAN+rVV10 single point with band energies, 6 runs (5 atoms, 144 k-points): from 10 s (bands at 69 k-points) to 27 s (bands at 320 k-points) on 4 vCPUs (Intel Xeon), summing to 1.9 min.", "BoltzTraP2, band interpolation and Boltzmann transport (5 atoms, 3 bands, 702 irreducible k-points): 46 s on 4 vCPUs (AMD EPYC).", "Together these used 11 vCPU-minutes."]}}